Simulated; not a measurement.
{"material": "Cmcm NiB(010) on Fm-3m PmPo(100)", "family": "joints between two conductors", "design": {"substrate": "PmPo", "film": "NiB", "fit": 1}, "method": "One abrupt interface between two stoichiometric slabs in vacuum, at 0 K, with the film strained to the substrate. Indices are on the axes of each space group's standard setting. Each crystal was relaxed beforehand in r²SCAN+rVV10 in VASP. The learned potential PET-MAD ranked its faces and endings, and with D3 chose the arrangement, and but for magnetic metals and some other magnets set the film's thinning and inner displacements and each slab's far face, which DFT holds as they are. r²SCAN+rVV10 in our DFT code (PAW, 480 eV, dipole correction) relaxed up to 6 Å on each side of the interface, and the same atoms of each slab alone, for up to three pairs of endings. The values are those of the pair with the highest work of separation less the cost of its two cuts, which is the potential's less what the bare slabs gain in DFT.", "check_against_measurements": {"summary": "The works were compared with published values for 30 pairs. The 6 pairs of solid elements, whose values rest on estimated surface energies, were 0.27 J/m² off (root mean square), but the 24 of a metal on a carbide, nitride or boride, mostly measured as liquid drops and then raised by 28% (the median by which the solid metals' calculated surface energies exceed their liquids' measured surface tensions), were 1.3 J/m² too high on average, and their differences hardly beat predicting none (1.15 against 1.26 J/m²). The work functions of 41 faces, nearly all of elements, were 0.31 eV off, and 0.11 eV too low on average. Works between other compounds, and the distance, are unchecked. About a fifth of the library was added after this comparison: most of its magnets, ordered alloys and semimetals, every crystal of over 24 atoms, and those with Pr, Nd or a noble gas.", "properties": {"work of separation": {"bar": "missed, with an error in a change of 1.18 J/m², against a bar of 0.45 and 1.44 for predicting no change", "least_change_taken_as_resolved": "1.45 J/m²"}, "contact potential": {"bar": "missed, with an error in a change of 0.41 eV, against a bar of 0.30 and 0.82 for predicting no change", "least_change_taken_as_resolved": "0.45 eV"}}}, "warnings": ["The 4f electrons of Pm are held in the core, as for a trivalent atom, by pslibrary's PAW files with an added f projector that was set by agreement with VASP.", "Nothing tests how far the two crystals would react in time, or whether this interface could be grown. Other faces, endings or oxygen contents can give very different values."], "substrate": {"formula": "PmPo", "space_group": "Fm-3m", "lattice_lengths_A": [6.436, 6.436, 6.436], "face": "(100)", "cells_in_the_ending": 1, "outer_planes_before_relaxing": "PmPo, PmPo at 3.2 Å", "on_the_relaxed_bare_face": "each element's outermost atom lies at a depth of 0.0 Å for Po and 0.8 Å for Pm", "bare_work_function_eV": 3.25}, "film": {"formula": "NiB", "space_group": "Cmcm", "lattice_lengths_A": [2.908, 7.304, 2.959], "face": "(010)", "cells_in_the_ending": 1, "outer_planes_before_relaxing": "Ni, B at 0.6 Å, B at 1.6 Å, Ni at 2.1 Å", "on_the_relaxed_bare_face": "each element's outermost atom lies at a depth of 0.0 Å for Ni and 0.4 Å for B", "note": "The lattice lengths are the unstrained crystal's, and the bare levels the strained film's.", "bare_work_function_eV": 5.19}, "fit": "5 cells of NiB(010) on 2 of PmPo(100), with [10-2] along [001], in 41.4 Å² and 76 atoms; the film is strained by −1.0% and −2.7% in the plane and +1.7% along its normal", "values": {"work_of_separation_J_per_m2": 1.75, "shortest_distance_across_A": 2.75, "contact_potential_eV": 1.94}, "standard_errors": {}, "definitions": {"work_of_separation_J_per_m2": "The energy to part the interface into two relaxed slabs, with the film still strained.", "shortest_distance_across_A": "The shortest distance between an atom of the substrate and one of the film.", "contact_potential_eV": "The film's work function less the substrate's, on the bare faces that join."}, "search": ["the learned potential PET-MAD, with D3's dispersion, relaxed 32 placings, and has a work of separation of 1.78 J/m² for this one", "PmPo ends, before relaxing and in one cell of its face, in PmPo, PmPo at 3.2 Å", "NiB ends, before relaxing and in one cell of its face, in Ni, B at 0.6 Å, B at 1.6 Å, Ni at 2.1 Å", "the potential has no spin, and was given La in place of Pm"], "other_endings": [], "bonding": "shortest distance across 2.75 Å (Ni–Pm, the film's atom first); contacts within 1.17 times their covalent radii and 0.7 Å of both atoms' shortest: Ni–Pm 9.7 per nm² at 2.75–2.79 Å, B–Pm 9.7 per nm² at 2.95–3.02 Å", "structure": {"cell_A": [[4.551, 4.551, 0.0], [-4.551, 4.551, 0.0], [0.0, 0.0, 36.0]], "symbols": "Pm Po Pm Po Pm Po Pm Po Pm Po Pm Po Pm Po Pm Po Ni B B Ni Ni B B Ni Ni B B Ni Ni B B Ni Ni B B Ni Ni B B Ni Ni B B Ni Ni B B Ni Ni B B Ni Ni B B Ni Ni B B Ni Ni B B Ni Ni B B Ni Ni B B Ni Ni B B Ni", "substrate_atoms": 16, "positions_from_the_learned_potential_A": [[-2.26, 6.83, 7.12], [-4.54, 4.55, 6.51], [-4.54, 4.55, 10.0], [-2.27, 6.83, 10.26], [2.27, 2.29, 13.46], [-0.0, 0.01, 13.5], [0.02, 0.03, 17.81], [2.27, 2.31, 16.65], [-2.26, 2.28, 7.12], [0.01, 4.55, 6.51], [0.01, 4.55, 10.0], [-2.27, 2.28, 10.26], [-2.27, 2.29, 13.47], [-0.0, 4.57, 13.49], [-0.02, 4.6, 17.8], [-2.28, 2.29, 16.78], [4.47, 4.58, 29.49], [0.83, 7.31, 29.06], [-3.27, 4.13, 28.01], [2.19, 6.86, 27.39], [-3.27, 4.13, 25.89], [2.19, 6.86, 25.32], [-1.91, 3.67, 24.3], [0.84, 7.31, 23.73], [4.47, 4.58, 22.22], [0.85, 7.3, 21.58], [-3.34, 4.15, 20.52], [2.18, 6.86, 20.0], [-0.99, 6.4, 29.49], [-0.08, 4.58, 29.06], [0.37, 5.95, 28.01], [1.28, 4.13, 27.39], [0.37, 5.95, 25.89], [1.28, 4.13, 25.32], [1.74, 5.49, 24.29], [-0.09, 4.58, 23.73], [-0.97, 6.38, 22.24], [-0.09, 4.58, 21.6], [0.39, 5.89, 20.5], [1.37, 4.1, 20.15], [-1.9, 3.67, 29.49], [-0.99, 1.85, 29.06], [-0.54, 3.22, 28.01], [0.37, 1.4, 27.39], [-0.54, 3.22, 25.89], [0.37, 1.4, 25.32], [0.82, 2.76, 24.3], [-1.01, 1.86, 23.73], [-1.92, 3.66, 22.2], [-1.02, 1.87, 21.57], [-0.56, 3.27, 20.49], [0.41, 1.53, 20.13], [1.74, 5.49, 29.49], [2.65, 3.67, 29.06], [3.1, 5.04, 28.01], [-0.54, 7.77, 27.39], [3.1, 5.04, 25.89], [-0.54, 7.77, 25.32], [4.47, 4.58, 24.3], [2.65, 3.68, 23.74], [1.74, 5.5, 22.2], [2.7, 3.68, 21.67], [3.18, 5.02, 20.51], [-0.57, 7.64, 20.12], [0.83, 2.76, 29.49], [-2.81, 5.49, 29.06], [2.19, 2.31, 28.01], [-1.45, 5.04, 27.39], [2.19, 2.31, 25.89], [-1.45, 5.04, 25.32], [-0.99, 6.4, 24.3], [-2.82, 5.49, 23.74], [0.8, 2.78, 22.25], [-2.86, 5.49, 21.67], [2.19, 2.31, 20.68], [-1.55, 5.07, 20.13]], "relaxed_positions_A": [[-2.26, 6.83, 7.12], [-4.54, 4.55, 6.51], [-4.54, 4.55, 10.0], [-2.27, 6.83, 10.26], [2.27, 2.29, 13.48], [-0.01, 0.01, 13.42], [-0.02, 0.03, 17.8], [2.25, 2.31, 16.63], [-2.26, 2.28, 7.12], [0.01, 4.55, 6.51], [0.01, 4.55, 10.0], [-2.27, 2.28, 10.26], [-2.28, 2.29, 13.47], [-0.01, 4.56, 13.43], [-0.04, 4.58, 17.77], [-2.31, 2.3, 16.69], [4.48, 4.58, 29.45], [0.84, 7.31, 29.03], [-3.26, 4.13, 27.97], [2.2, 6.86, 27.36], [-3.26, 4.13, 25.85], [2.2, 6.86, 25.29], [-1.9, 3.67, 24.25], [0.85, 7.31, 23.67], [4.48, 4.58, 22.18], [0.86, 7.29, 21.5], [-3.34, 4.14, 20.47], [2.2, 6.86, 19.92], [-0.98, 6.4, 29.45], [-0.08, 4.58, 29.03], [0.38, 5.95, 27.97], [1.29, 4.13, 27.36], [0.38, 5.95, 25.85], [1.29, 4.13, 25.29], [1.74, 5.49, 24.25], [-0.08, 4.58, 23.67], [-0.94, 6.38, 22.18], [-0.08, 4.58, 21.51], [0.39, 5.88, 20.39], [1.43, 4.08, 20.06], [-1.89, 3.67, 29.45], [-0.99, 1.85, 29.03], [-0.53, 3.22, 27.97], [0.38, 1.4, 27.36], [-0.53, 3.22, 25.85], [0.38, 1.4, 25.29], [0.82, 2.77, 24.26], [-1.0, 1.86, 23.67], [-1.9, 3.66, 22.15], [-1.01, 1.88, 21.5], [-0.55, 3.29, 20.39], [0.42, 1.53, 20.06], [1.75, 5.49, 29.45], [2.66, 3.67, 29.03], [3.11, 5.04, 27.97], [-0.53, 7.77, 27.36], [3.11, 5.04, 25.85], [-0.53, 7.77, 25.29], [4.47, 4.58, 24.26], [2.65, 3.67, 23.68], [1.75, 5.51, 22.15], [2.71, 3.68, 21.62], [3.19, 5.02, 20.47], [-0.57, 7.64, 20.05], [0.84, 2.76, 29.45], [-2.81, 5.49, 29.03], [2.2, 2.31, 27.97], [-1.44, 5.04, 27.36], [2.2, 2.31, 25.85], [-1.44, 5.04, 25.29], [-0.98, 6.4, 24.26], [-2.81, 5.49, 23.68], [0.79, 2.78, 22.18], [-2.86, 5.48, 21.62], [2.2, 2.31, 20.65], [-1.58, 5.08, 20.05]], "largest_force_eV_per_A": 0.021}, "run_times": ["structure search with the learned potential PET-MAD and D3 (76 atoms): 137 s on 16 vCPUs (AMD EPYC).", "r²SCAN+rVV10 relaxation of a slab in our DFT code, 2 runs (16 to 76 atoms): 63 to 1,331 s each on 16 vCPUs (AMD EPYC).", "r²SCAN+rVV10 single point of a slab in our DFT code, 2 runs (16 to 76 atoms): 39 to 418 s each on 16 vCPUs (AMD EPYC).", "r²SCAN+rVV10 relaxation of a slab in our DFT code (60 atoms): 28 s on 16 vCPUs (AMD EPYC).", "r²SCAN+rVV10 single point of a slab in our DFT code (60 atoms): 42 s on 16 vCPUs (AMD EPYC)."]}